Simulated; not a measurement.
{"formula": "V6FeNi", "space_group": "Pm-3", "property": "altermagnetism and spin splitting", "method": {"name": "r²SCAN", "program": "dft", "known_error": "Its classing of a given order agreed with a second analysis for all 137 antiferromagnets in our tests, so it is as sure as the calculated order and structure."}, "notes": ["In the calculated order, spins are opposed in all of the Fe–Fe pairs at 4.64 Å and in none at 6.56 Å. The real crystal's pattern can be another.", "The remaining notes are on the crystal's structure and ground state.", "r²SCAN can give a metal moments that are too large, or that the real one lacks, and can choose the wrong order."], "structure": {"cell": {"a": 4.635}, "sites": [["V", "6f", 0.2485, 0, 0.5], ["Fe", "1a", 0, 0, 0], ["Ni", "1b", 0.5, 0.5, 0.5]], "relaxed_in": "r²SCAN", "starting_structure": "a calculated one from the Materials Project"}, "values": {"is_altermagnet": false, "largest_spin_moment_within_a_sphere_μB": 1.48}, "ground_state": {"method": "r²SCAN", "program": "dft", "energy_above_hull_meV_per_atom": 0, "magnetic_order": "antiferromagnetic"}, "notes_on_the_results": {"notes": ["It isn't an altermagnet, since a translation takes one spin's atoms to the other's, which makes the two spins' bands the same at every k-point. None of the orders that were searched is one."]}}